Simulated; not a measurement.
{"formula": "Hf3ZnN", "space_group": "C2/m", "property": "optical response and colour of a metal", "method": {"name": "r²SCAN", "program": "dft", "known_error": "In our tests on 21 metals, its reflectance near 633 nm missed the measured one by 4 percentage points in the median, but by 19 to 28 in copper, TiN and AuAl₂, and in an earlier test by 38 in VN."}, "notes": ["The spectrum is that of independent particles, without local fields or spin–orbit coupling. The free electrons' damping isn't calculated, but taken as 0.1 eV. The transitions between bands are smeared by 0.1 eV, and their lifetimes, which would smooth peaks and dips, are left out.", "A reflectance is a flat surface's at normal incidence, and the colour is that of its mirror reflection in daylight. They and ε are means over polarisations. The film is free-standing and has that mean ε, and the sunlight is AM1.5G. The sphere is far smaller than the wavelength, and a value for a range is a mean over photon energy.", "The lowest plasmon is taken as the first energy at which ε₁ rises through zero with an ε₂ under 2, or under 5 if that zero is sharp. The strongest peak of energy loss can lie far higher. Over 8 eV ε₁ often grazes zero, so the plasmon can be many eV wide, and another zero could have counted. Its energy hasn't been tested against measurement."], "values": {"unscreened_plasma_energy_of_free_electrons_eV": 2.06, "least_unscreened_plasma_energy_over_polarisations_eV": 1.68, "polarisation_of_plasmon_and_onset": "in the direction in which the crystal conducts best", "lowest_plasmon_eV": 16.26, "interband_onset_eV": null, "reflectance_percent": {"450 nm": 49, "550 nm": 52, "633 nm": 51, "650 nm": 51}, "permittivity_at_633_nm": {"ε1": 5.9, "ε2": 21}, "interband_ε2": {"0.5 eV": 48, "0.75 eV": 35, "1 eV": 30, "1.25 eV": 27, "1.5 eV": 22, "2 eV": 21, "3 eV": 15, "5 eV": 7.1}, "colour_CIELAB": {"L*": 77, "a*": -2, "b*": 2, "C*": 3}, "sunlight_absorbed_by_an_opaque_piece_percent": 47, "daylight_through_a_10_nm_film_percent": 22, "width_of_hyperbolic_range_eV": 0.0, "absorption_of_a_small_sphere_in_water_um2_per_um3": {"400 to 700 nm": 14, "700 to 1350 nm": 4.9}, "mean_interband_ε2_from_800_to_2500_nm": 31}, "structure": {"cell": {"a": 10.244, "b": 4.526, "c": 7.696, "beta": 112.63}, "sites": [["Hf", "4i", 0.11, 0, 0.2057], ["Hf", "4i", 0.1495, 0, 0.6534], ["Hf", "4i", 0.3571, 0, 0.0688], ["Zn", "4i", 0.4047, 0, 0.5688], ["N", "4i", 0.1206, 0, 0.923]], "relaxed_in": "r²SCAN", "starting_structure": "a calculated one from the Alexandria database"}, "ground_state": {"method": "r²SCAN", "program": "dft", "energy_above_hull_meV_per_atom": 75, "magnetic_order": "none"}, "notes_on_the_results": {"notes": ["The free electrons' plasma energy is 2.06 eV (2.4 at 48° from c, 2.0 at 25° from a and 1.7 along b). The plasmon is given for light polarised in the direction in which the crystal conducts best. That polarisation's ε₁ first rises through zero at 0.47 eV, but with an ε₂ of 55 that is too damped to count as a plasmon. The lowest zero that is sharp, or has little loss, is the plasmon at 16.26 eV.", "For light polarised in the direction in which the crystal conducts best, the ε₂ of the transitions between bands is already over 1 at 0.3 eV, the lowest energy that is looked at, so no onset is given. A clear window, in which it stays under 1 just above the plasmon, is looked for only where the plasmon lies under 5 eV.", "At 633 nm, depending on the polarisation, the reflectance runs from 48 to 54%, a contrast of 6 points.", "The absorption of a small sphere of it in water has no strong, clear peak between 0.5 and 5 eV, but rises to 61 μm² per μm³ by 5 eV. The sphere's plasmon needs ε₁ near −3.5 and a small ε₂.", "From 4.06 eV to 5.83 eV, ε₁ is negative for one polarisation and positive for another, and that is the widest of several such stretches. But to count as hyperbolic it has to be larger in size than ε₂ in both, and no such range is 0.05 eV wide. Within that stretch it comes nearest at 4.92 eV, where ε is −1.0 + 6.7i at 52° from c and 1.2 + 7.5i at 29° from a.", "The remaining notes are on the crystal's structure and ground state.", "The crystal lies 75 meV per atom above another structure of this formula, one from the Materials Project in space group Cmcm."]}, "run_times": {"this_property": ["r²SCAN single point with independent-particle optics (10 atoms, 400 k-points, 200-point k-mesh for the optics, 176 bands, k·p interpolation between the k-points): 67 s on 16 vCPUs (AMD EPYC)."]}}